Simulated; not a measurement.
{"material": "amorphous Co₆₂P₂₄B₁₄", "nominal_atomic_percent": {"B": 14.0, "Co": 62.0, "P": 24.0}, "how_its_cells_were_made": "The learned potential PET-OMat-S 1.0 cooled 4 melts of about 100 atoms (starting temperature 2300 to 2500 K) at 63 to 69 K/ps, with its pressure corrected to DFT's, to 45% of their starting temperature, and then to 300 K in a few ps. VASP, in r²SCAN at one k-point, with collinear spin from a ferromagnetic start, then relaxed each glass's atoms and volume at 0 K. So fast a quench leaves more disorder than a real glass has, and the composition may really crystallise or unmix.", "cell": "Number 4 of 4. One cell's values scatter about the glass's.", "atoms_in_the_cell": {"B": 14, "Co": 62, "P": 24}, "structure": {"method": "A learned potential's quench, relaxed in r²SCAN by VASP.", "cubic_cell_side_angstrom": 10.071, "positions_angstrom": {"B": [[1.11, 2.34, 4.22], [1.65, 9.93, 3.08], [9.84, 6.02, 8.73], [8.42, 8.61, 8.55], [6.04, 2.6, 1.25], [1.45, 8.26, 6.41], [2.71, 4.78, 5.02], [6.68, 9.89, 1.24], [8.48, 4.77, 9.4], [1.14, 4.08, 1.72], [7.08, 7.14, 0.85], [6.75, 2.4, 9.7], [1.96, 4.69, 6.63], [0.94, 0.51, 4.55]], "Co": [[5.41, 1.05, 0.27], [2.21, 8.01, 2.7], [8.24, 6.73, 3.76], [9.63, 3.52, 0.71], [4.21, 7.26, 4.34], [7.52, 6.64, 6.16], [8.46, 8.9, 1.02], [2.9, 3.9, 0.82], [1.35, 2.16, 9.49], [6.33, 8.32, 2.44], [3.53, 3.21, 5.88], [9.78, 7.39, 7.11], [3.95, 6.27, 1.76], [5.63, 5.95, 9.97], [6.09, 1.9, 7.85], [7.74, 1.48, 1.36], [1.67, 6.48, 5.42], [8.48, 2.68, 8.72], [0.47, 5.65, 2.89], [6.54, 8.64, 4.89], [1.48, 1.93, 1.93], [9.79, 0.07, 8.99], [7.42, 0.28, 9.13], [9.55, 1.73, 5.18], [6.59, 8.45, 7.63], [10.05, 7.76, 9.5], [6.49, 5.86, 2.3], [8.78, 6.14, 0.99], [3.47, 9.7, 9.8], [3.57, 1.77, 8.23], [8.59, 9.49, 6.67], [5.88, 4.54, 5.99], [8.27, 4.29, 4.89], [10.06, 8.46, 4.79], [4.74, 0.67, 5.48], [5.91, 0.81, 3.03], [1.95, 6.86, 7.98], [0.89, 0.06, 6.57], [6.82, 2.06, 5.28], [1.05, 9.57, 1.09], [6.65, 3.29, 3.05], [2.51, 9.22, 4.92], [4.34, 7.45, 8.38], [4.31, 2.56, 2.23], [9.67, 0.42, 2.94], [9.11, 4.84, 7.31], [9.7, 3.18, 3.13], [1.2, 2.72, 7.01], [4.55, 4.72, 3.83], [2.6, 4.2, 8.48], [2.37, 7.6, 0.27], [1.09, 5.49, 0.21], [7.83, 6.66, 8.85], [3.14, 9.44, 7.38], [3.76, 5.56, 6.64], [5.97, 8.53, 10.04], [7.2, 4.07, 0.7], [3.42, 0.12, 2.13], [0.65, 4.13, 5.19], [2.25, 3.76, 3.33], [2.83, 1.46, 4.05], [6.6, 4.3, 8.42]], "P": [[3.34, 5.84, 9.66], [5.09, 9.92, 8.36], [4.56, 9.32, 3.85], [8.35, 4.77, 2.6], [3.47, 7.65, 6.3], [2.61, 5.97, 3.42], [8.28, 8.86, 3.38], [0.42, 4.01, 8.77], [9.79, 1.26, 0.75], [5.95, 6.25, 7.67], [1.61, 9.11, 8.87], [6.66, 0.24, 6.42], [3.21, 1.7, 0.46], [9.57, 6.09, 5.34], [4.92, 2.58, 4.35], [5.09, 4.43, 1.46], [6.13, 6.28, 4.47], [4.61, 3.65, 7.79], [2.69, 1.17, 6.26], [7.61, 3.34, 6.76], [8.03, 1.64, 3.59], [0.51, 7.37, 1.49], [4.19, 8.35, 1.27], [9.47, 1.39, 7.33]]}}, "density": {"method": "The volume that VASP's r²SCAN gave after the learned potential's quench.", "known_error": "Against 31 measured amorphous metals it was 3% high on average, and its root-mean-square error in a change was 9%.", "g_per_cm3": 7.39}}